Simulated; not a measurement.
{"formula": "Mo4Mn2Al3C3", "space_group": "C2/c", "property": "plasma frequency and Fermi velocity", "method": {"name": "r²SCAN", "program": "The DFT code and BoltzTraP2 26.3.1", "known_error": "In our tests on 28 metals, its plasma frequencies missed the measured ones by 13% in the median and were mostly too high, most of all in the magnets Fe and FeSn, at 1.7 and 2.6 times the measured."}, "notes": ["BoltzTraP2 interpolated the bands from 1419 irreducible k-points. The sums over the Fermi surface are at 300 K, without spin–orbit coupling. The plasma frequency is Drude's, unscreened. All electrons are taken to have one mean free path λ, which isn't calculated. Correlations that make electrons heavier are left out.", "These are the figures of the magnetic order that is given, and can change much with that order.", "The remaining notes are on the crystal's structure and ground state.", "r²SCAN can give a metal moments that are too large, or that the real one lacks, and can choose the wrong order."], "values": {"plasma_frequency_eV": 2.79, "rms_fermi_velocity_1e5_m_per_s": 2.83, "resistivity_times_mean_free_path_1e-16_ohm_m2": 19.2, "lowest_plasma_frequency_eV": 2.18, "highest_plasma_frequency_eV": 3.08, "resistivity_times_mean_free_path_along_best_axis_1e-16_ohm_m2": 16.3, "resistivity_times_mean_free_path_along_worst_axis_1e-16_ohm_m2": 28.4, "spin_polarisation_of_current_percent": -25}, "structure": {"cell": {"a": 8.863, "b": 5.126, "c": 13.8, "beta": 102.4}, "sites": [["Mo", "8f", 0.1122, 0.0848, 0.088], ["Mo", "8f", 0.222, 0.0831, 0.412], ["Mn", "8f", 0.0545, 0.4155, 0.9097], ["Al", "4e", 0, 0.9189, 0.25], ["Al", "8f", 0.1671, 0.416, 0.25], ["C", "4c", 0.25, 0.25, 0], ["C", "8f", 0.0813, 0.2561, 0.4999]], "relaxed_in": "r²SCAN", "starting_structure": "a calculated one from the Open Quantum Materials Database"}, "ground_state": {"method": "r²SCAN", "program": "dft", "energy_above_hull_meV_per_atom": 83, "magnetic_order": "ferromagnetic"}, "notes_on_the_results": {"notes": ["The plasma frequency is 3.08 eV at 2° from a, 3.03 along b and 2.18 at 2° from the normal to the ab plane, with a root mean square of 2.79.", "The resistivity times λ is 16.3 × 10⁻¹⁶ Ω m² at 4° from a, 16.7 along b and 28.4 at 4° from the normal to the ab plane, with a harmonic mean of 19.2.", "The mean plasma frequency is 1.71 eV for the majority spin and 2.21 eV for the minority spin, which add in squares. In these sums the two spins have 0.22 and 0.25 states per eV and atom, with root-mean-square velocities of 2.53 and 3.06 × 10⁵ m/s. With one relaxation time, the current's spin polarisation is 25%, in favour of the minority spin."]}, "run_times": {"this_property": ["r²SCAN single point with band energies, 11 runs (24 atoms, 300 k-points, spin-polarised): from 28 s (bands at 70 k-points) to 2.4 min (bands at 320 k-points) on 16 vCPUs, summing to 19 min.", "BoltzTraP2, band interpolation and Boltzmann transport, 4 runs (24 atoms): from 4 s (21 bands, 70 irreducible k-points) to 12 s (22 bands, 1,419 irreducible k-points) on 4 vCPUs (AMD EPYC), summing to 26 s.", "Together these used 5.2 vCPU-hours."]}}